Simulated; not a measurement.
{"formula": "La2PdZn4Al3", "space_group": "P-4m2", "property": "optical response and colour of a metal", "method": {"name": "r²SCAN", "program": "dft", "known_error": "In our tests on 21 metals, its reflectance near 633 nm missed the measured one by 4 percentage points in the median, but by 19 to 28 in copper, TiN and AuAl₂, and in an earlier test by 38 in VN."}, "notes": ["The spectrum is that of independent particles, without local fields or spin–orbit coupling. The free electrons' damping isn't calculated, but taken as 0.1 eV. The transitions between bands are smeared by 0.1 eV, and their lifetimes, which would smooth peaks and dips, are left out.", "A reflectance is a flat surface's at normal incidence, and the colour is that of its mirror reflection in daylight. They and ε are means over polarisations. The film is free-standing and has that mean ε, and the sunlight is AM1.5G. The sphere is far smaller than the wavelength, and a value for a range is a mean over photon energy.", "r²SCAN misplaces the f levels of La, so the transitions from or to them are unreliable.", "The lowest plasmon is taken as the first energy at which ε₁ rises through zero with an ε₂ under 2, or under 5 if that zero is sharp. The strongest peak of energy loss can lie far higher. Over 8 eV ε₁ often grazes zero, so the plasmon can be many eV wide, and another zero could have counted. Its energy hasn't been tested against measurement."], "structure": {"cell": {"a": 4.373, "c": 10.372}, "sites": [["La", "2g", 0, 0.5, 0.2485], ["Pd", "1a", 0, 0, 0], ["Zn", "1c", 0.5, 0.5, 0.5], ["Zn", "1d", 0, 0, 0.5], ["Zn", "2g", 0, 0.5, 0.8732], ["Al", "1b", 0.5, 0.5, 0], ["Al", "2g", 0, 0.5, 0.6313]], "relaxed_in": "r²SCAN", "starting_structure": "a calculated one from the Alexandria database"}, "values": {"unscreened_plasma_energy_of_free_electrons_eV": 4.16, "least_unscreened_plasma_energy_over_polarisations_eV": 4.02, "polarisation_of_plasmon_and_onset": "none, as they are those of the mean ε", "lowest_plasmon_eV": 12.74, "interband_onset_eV": null, "reflectance_percent": {"450 nm": 53, "550 nm": 58, "633 nm": 60, "650 nm": 60}, "permittivity_at_633_nm": {"ε1": -6.0, "ε2": 21}, "interband_ε2": {"0.5 eV": 84, "0.75 eV": 45, "1 eV": 31, "1.25 eV": 30, "1.5 eV": 29, "2 eV": 20, "3 eV": 11, "5 eV": 7.9}, "plasmonic_quality_−ε1/ε2_at_633_nm": 0.28, "colour_CIELAB": {"L*": 81, "a*": 0, "b*": 5, "C*": 5}, "sunlight_absorbed_by_an_opaque_piece_percent": 38, "daylight_through_a_10_nm_film_percent": 24, "width_of_hyperbolic_range_eV": 0.0, "absorption_of_a_small_sphere_in_water_um2_per_um3": {"400 to 700 nm": 18, "700 to 1350 nm": 4.9}, "mean_interband_ε2_from_800_to_2500_nm": 39}, "ground_state": {"method": "r²SCAN", "program": "dft", "energy_above_hull_meV_per_atom": 76, "magnetic_order": "none"}, "notes_on_the_results": {"notes": ["The free electrons' plasma energy is 4.16 eV (4.2 across c and 4.0 along c). With the transitions between bands, the lowest plasmon lies at 12.74 eV, where the mean ε₁ rises through zero and ε₂, with the free electrons' part, is 0.51.", "The mean ε₂ of the transitions between bands is already over 1 at 0.3 eV, the lowest energy that is looked at, so no onset is given. A clear window, in which it stays under 1 just above the plasmon, is looked for only where the plasmon lies under 5 eV.", "At 633 nm, depending on the polarisation, it reflects 62% across c and 56% along c, a contrast of 7 points by the unrounded values.", "The absorption of a small sphere of it in water has no strong, clear peak between 0.5 and 5 eV, but rises to 68 μm² per μm³ by 5 eV. The sphere's plasmon needs ε₁ near −3.5 and a small ε₂.", "From 2.73 eV to 3.25 eV, ε₁ is negative for one polarisation and positive for another, and that is the widest of several such stretches. But to count as hyperbolic it has to be larger in size than ε₂ in both, and no such range is 0.05 eV wide. Within that stretch it comes nearest at 3.12 eV, where ε is −2.7 + 9.8i across c and 2.0 + 13i along c."]}, "run_times": {"this_property": ["r²SCAN single point with independent-particle optics (10 atoms, 294 k-points, 147-point k-mesh for the optics, 137 bands, k·p interpolation between the k-points): 64 s on 4 vCPUs (AMD EPYC)."]}}